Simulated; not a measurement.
{"series": "Capture at the levels of Rh_Ge in germanium", "what_changes": "the charge", "about": "These values are gathered from the members' own records, and the series may have further members that aren't given here. A pair of members is compared in the methods that have both. The methods disagree on it if two put it in opposite orders, each by more than any stated margin, and it's otherwise too close to tell if one is within that margin. Signs are counted likewise. A percentage is null where the mean size is within the margin. Agreement between methods doesn't show that they're right.", "quantities": [{"quantity": "the level above the valence band, in eV", "methods_and_checks": ["DFT, in supercells of 120 to 224 sites, with the screened hybrid HSE06, r²SCAN with 1/ε∞ of exact exchange (DD-r²SCAN), the middle-range hybrid HISS and plain r²SCAN. Each has its own band edges and its own curves, along the line between the two charges' minima. A small v is a vacancy. HSE06's levels passed their lab check, missing 55 measured ones, mostly in Si, Ge and GaN, by 0.13 eV on average (10% of the gap), while HISS's and r²SCAN's failed it. HSE06's differences within a host missed by 0.14 eV, nearly their own mean size, its only three in oxides were about 0.4 eV too shallow, and no gate oxide or silicon nitride was checked."], "members": [{"member": "(+1/0)", "note": "Its own record has further notes.", "HSE06": 0.27, "DD-r²SCAN": 0.26, "HISS": 0.35}, {"member": "(0/-1)", "note": "Its own record has further notes.", "HSE06": 0.43, "DD-r²SCAN": 0.46, "HISS": 0.57, "r²SCAN": 0.42}]}, {"quantity": "the mean of the two charges' relaxation energies, in eV", "methods_and_checks": ["DFT, in supercells of 120 to 224 sites, with the screened hybrid HSE06, r²SCAN with 1/ε∞ of exact exchange (DD-r²SCAN), the middle-range hybrid HISS and plain r²SCAN. Each has its own band edges and its own curves, along the line between the two charges' minima. A small v is a vacancy. These missed their lab check: 20 in HSE06, mostly in GaN, were too large by 0.17 eV on average (53% of their mean), as an offset and not a factor, though changes within a host were good to 28%."], "members": [{"member": "(+1/0)", "note": "Its own record has further notes."}, {"member": "(0/-1)", "note": "Its own record has further notes."}]}, {"quantity": "the classical barrier to capturing an electron, in eV, where the level is in the gap and the curves give one under 2.5", "methods_and_checks": ["DFT, in supercells of 120 to 224 sites, with the screened hybrid HSE06, r²SCAN with 1/ε∞ of exact exchange (DD-r²SCAN), the middle-range hybrid HISS and plain r²SCAN. Each has its own band edges and its own curves, along the line between the two charges' minima. A small v is a vacancy. These missed their lab check: half of 16 in HSE06 were 0.12 to 2.3 eV where the measured activation energy is under 0.09, so a high one doesn't show that the real capture is slow."], "members": [{"member": "(+1/0)", "note": "Its own record has further notes. HSE06's, DD-r²SCAN's, HISS's and r²SCAN's rest on an extended curve."}, {"member": "(0/-1)", "note": "Its own record has further notes. HSE06's is not found, as too few points count. DD-r²SCAN's rests on an extended curve.", "DD-r²SCAN": 0.0}]}, {"quantity": "the classical barrier to capturing a hole, in eV, where the level is in the gap and the curves give one under 2.5", "methods_and_checks": ["DFT, in supercells of 120 to 224 sites, with the screened hybrid HSE06, r²SCAN with 1/ε∞ of exact exchange (DD-r²SCAN), the middle-range hybrid HISS and plain r²SCAN. Each has its own band edges and its own curves, along the line between the two charges' minima. A small v is a vacancy. These missed their lab check: half of 16 in HSE06 were 0.12 to 2.3 eV where the measured activation energy is under 0.09, so a high one doesn't show that the real capture is slow."], "members": [{"member": "(+1/0)", "note": "Its own record has further notes. HSE06's, DD-r²SCAN's and HISS's rest on an extended curve.", "HSE06": 0.04, "DD-r²SCAN": 0.05}, {"member": "(0/-1)", "note": "Its own record has further notes. HSE06's, DD-r²SCAN's and HISS's rest on an extended curve."}]}]}